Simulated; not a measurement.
{"formula": "GdTiO3", "space_group": "Pnma", "property": "barrier to an ion's migration", "of": {"ion": "O", "charge": -2, "mechanism": "vacancy", "path": "the easiest"}, "method": {"name": "r²SCAN+U (U = 1.4 eV on Ti) in a supercell, on paths from nudged elastic bands in the learned potential PET-OMat", "program": "The DFT code, with UPET 0.3.1 and ASE 3.30 for the paths", "known_error": "For doubly charged ions in magnets we have compared only two barriers with measurements, and r²SCAN+U was within the measured range for Co in CoO, and 0.4 eV above it for Ni in NiO, where half of that came from a saddle that ended in a higher electronic state."}, "notes": ["The search ran in the learned potential PET-OMat, in a supercell of 80 atoms that repeats every 10.8 Å, with the crystal's lattice held. The vacancy is made by removing O²⁻, against a uniform background charge.", "The remaining notes are on the crystal's structure and ground state.", "In our tests on oxides, the gap in r²SCAN with a U missed measured ones by 0.5 eV on average, and was about as often too wide as too narrow.", "r²SCAN+U can choose the wrong magnetic order, or give one to a crystal that really has none."], "caution": "The crystal's structure or ground state is in some doubt; see the notes after the results.", "values": {"barrier_eV": null}, "structure": {"cell": {"a": 5.747, "b": 7.658, "c": 5.39}, "sites": [["Gd", "4c", 0.0733, 0.25, 0.4778], ["Ti", "4a", 0, 0, 0], ["O", "4c", 0.4643, 0.25, 0.6157], ["O", "8d", 0.1921, 0.5551, 0.6933]], "relaxed_in": "r²SCAN+U (U = 1.4 eV on Ti)", "starting_structure": "a calculated one from the Materials Project"}, "ground_state": {"method": "r²SCAN+U", "program": "dft", "energy_above_hull_meV_per_atom": 0, "magnetic_order": "ferrimagnetic"}, "notes_on_the_results": {"notes": ["No barrier is given, since with the charge of O as a simple ion, the vacancy's supercell has no gap left, so either that isn't its charge or the supercell is too small.", "As the potential relaxes it in this supercell, without DFT, the vacancy is lowest at O1. It is 0.15 eV higher at O2. In r²SCAN+U, O2 is the lowest, and O1 is 0.20 eV higher.", "Energies are counted from the vacancy's lowest form, and the potential's values, in the same supercell, are in brackets. Those values and all of the potential's other figures below come from structures that the potential relaxed and DFT didn't. The potential's figures are counted from its own lowest form, which it puts 0.15 eV below the one that is lowest in r²SCAN+U. The vacancy's hop calculated in r²SCAN+U is one from O2 to O2, of 2.90 Å, with its saddle at 1.40 eV (1.52).", "The potential's own energies, on structures that it relaxed and DFT didn't, give 1.52 eV in this supercell. Taken as they stand, DFT's give a path along c at 1.40 eV. That figure fails a check, so it may be far off, and doesn't count as a value.", "In the supercell the potential has 1.52 eV for the saddle that limits its own easiest path, and on the same structures, with no atom moved, a second potential, MACE-MPA-0, has 1.33 eV.", "The remaining notes are on the crystal's structure and ground state.", "The lowest calculated mixture of competing phases rests on the fitted energy of Ti, with which that metal's compounds are usually off by 0.1 eV for each of its atoms, and seldom by over 0.3. Alloys and other metal-rich compounds of Ti are left out in r²SCAN+U, and one of them might lower the mixture."]}, "run_times": {"this_property": ["The learned potential PET-OMat, relaxations and nudged elastic bands for a vacancy's hops, then single points of the smaller cell in MACE-MPA-0 (79 atoms, at least 9 paths, minima and saddles relaxed again with 319 atoms): 4.5 min on 16 vCPUs (Intel Xeon).", "The learned potential PET-OMat, finite-difference Hessian to precondition DFT's steps, 3 runs (79 atoms): 73 to 75 s each on 4 vCPUs (AMD EPYC), summing to 3.7 min.", "r²SCAN+U single point, 18 runs (79 atoms, 1 k-point, spin-polarised, charged cell): 85 s to 5.5 min each on 4 vCPUs (AMD EPYC), summing to 46 min.", "Together these used 4.5 vCPU-hours."]}}